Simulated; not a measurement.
{"formula": "YWN3", "space_group": "P2_1/m", "property": "point defect", "of": {"defect": "Mn on W's site"}, "method": {"name": "r²SCAN supercell at one k-point, searched from several starting structures in PBEsol, relaxed in VASP, given its energies by single points in our DFT code, corrected for its size, and set against HSE06's band edges", "program": "VASP 6.6.1 for the supercells' structures, with our DFT code for their energies, our DFT code for the band edges and the permittivity, and pydefect 0.10.1 for the correction", "known_error": "Twenty-nine levels of Ti to Cu, nearly all in tetrahedral semiconductors, were 0.2 eV from measured ones on average, but both in gaps of over 3.5 eV were 0.8 too high; formation energies were 0.5 eV off for Schottky and Frenkel pairs, nearly all in halides, and a like calculation of neutral oxygen vacancies was 0.8 eV off. All those tests but the oxygen vacancies' had VASP's energies for the supercells, and not our DFT code's. The cells weren't relaxed again in our DFT code, which would usually change the energies only slightly. A capture's relaxation and emission peak are more sensitive to that."}, "notes": ["Charges from +1 to −3 were calculated, in a supercell of 80 atoms whose images lie 10.9 Å apart. There, at one mean-value k-point, away from Γ, VASP relaxed 28 defect structures with PBEsol, and then, with r²SCAN, the best at each charge that the defect held. A relaxation stops, often at its first step in the second functional, once it is predicted to gain under 4 meV more in the first or 8 meV in the second, and that gain is counted. One that runs out of steps may have up to 50 meV left. The size correction (after Kumagai and Oba) uses a static permittivity of 13 to 24 by axis.", "Only the nearest neighbours are listed, so longer bonds may be left out.", "The remaining notes are on the crystal's structure and ground state.", "The gap in r²SCAN is typically 20 to 30% too narrow, by our tests."], "caution": "Some of these results are doubtful; see the notes after them.", "values": {"host_band_gap_eV": 2.39, "stable_charges": [1, 0, -1, -2], "further_charges_may_be_stable": true, "transition_levels": [{"charges": "+1/0", "above_valence_band_eV": 0.49, "below_conduction_band_eV": 1.89}, {"charges": "0/-1", "above_valence_band_eV": 1.15, "below_conduction_band_eV": 1.24}, {"charges": "-1/-2", "above_valence_band_eV": 1.66, "below_conduction_band_eV": 0.73}], "formation_energy_with_fermi_level_at_valence_band_top_eV": {"+1": 3.39, "0": 3.89, "-1": 5.04, "-2": 6.7, "-3": 9.21}, "formation_energy_with_fermi_level_in_mid_gap_eV": 3.85, "growth_for_these_energies": {"chemical_potentials_from_elements_at_0_K_eV": {"Mn": -0.5, "W": 0.0}, "in_equilibrium_with": ["elemental W", "solid YN from the Materials Project", "solid MnWN₂ from our own calculations"]}, "unpaired_electrons": {"+1": null, "0": 1, "-1": 2, "-2": 3}, "capture_of_a_carrier": {"charge_before": 0, "captures": "electron", "zero_phonon_line_eV": 1.23, "relaxation_energy_eV": 0.63, "mean_phonon_energy_meV": 82, "huang_rhys_factor": 7.7, "classical_barrier_to_nonradiative_capture_eV": 0.15, "emission_peak_if_radiative_eV": 0.61, "emission_width_at_300_K_eV": 0.56}}, "structure": {"cell": {"a": 5.714, "b": 3.633, "c": 7.924, "beta": 108.28}, "sites": [["Y", "2e", 0.2015, 0.25, 0.3998], ["W", "2e", 0.3847, 0.25, 0.8197], ["N", "2e", 0.0728, 0.25, 0.6539], ["N", "2e", 0.5612, 0.25, 0.6637], ["N", "2e", 0.6324, 0.25, 0.0904]], "relaxed_in": "r²SCAN", "starting_structure": "a calculated one from the Materials Project"}, "ground_state": {"method": "r²SCAN", "program": "our DFT code", "energy_above_hull_meV_per_atom": 36, "magnetic_order": "none"}, "notes_on_the_results": {"notes": ["Aligned by the mean electrostatic potential, HSE06's valence-band top lies 0.42 eV below r²SCAN's, and its conduction-band bottom 0.27 eV above r²SCAN's, whose gap is 1.70 eV with the supercell's settings. These values leave out spin–orbit coupling, which hardly changes the ground state's gap. Unless it is said below, a deep level stays put while those edges move, so its depth changes by that edge's shift.", "The formation energies and levels are from single points in our DFT code with r²SCAN, at the same k-point, on the structures that VASP relaxed: the perfect cell's and the defect's at charges of +1, 0, −1, −2 and −3. The elements' energies are our DFT code's too, as the chemical potentials are. The structures, the spins, the orbitals that decide which states count and the relaxation that follows a capture are VASP's. So are r²SCAN's own gap and band edges above.", "At a charge of +1, it has 5 N at 1.66 to 2.06 Å, where W had 5 N at 1.82 to 2.17 Å. At a charge of 0, with one unpaired electron and 72% of the atoms' spin on one Mn, it has 5 N at 1.65 to 1.99 Å, where W had 5 N at 1.82 to 2.17 Å. At a charge of −1, with two unpaired electrons and 83% of the atoms' spin on one Mn, it has 5 N at 1.75 to 1.96 Å, where W had 5 N at 1.82 to 2.17 Å. At a charge of −2, with three unpaired electrons and 88% of the atoms' spin on one Mn, it has 5 N at 1.85 to 2.07 Å, where W had 5 N at 1.82 to 2.17 Å.", "By these energies the crystal can't form from N₂ at 1000 K and 1 bar (−1.03 eV for N), so the growth that needs the least of that gas is taken, whether or not it is the best.", "At a charge of 0 the defect can capture an electron from the conduction-band bottom, which frees 1.23 eV. The atoms then move, by 2.6 amu^½ Å in mass-weighted distance, and give 0.63 eV to phonons, so the emission peaks at 0.61 eV. Of that relaxation, 0.17 eV is the correction for the cell's size, mostly for the ions' polarisation beyond it. The motion and its forces are only those within the cell. By the forces that set off that motion, the phonons' mean energy is 82 meV, and so the Huang–Rhys factor is 7.7. That makes the band 0.54 eV wide at half its height in the cold, and 0.56 eV at 300 K. The two states' parabolas cross 0.15 eV up, which is the classical barrier to capture without light. Any error in HSE06's gap passes into these energies. Stiff modes rule the phonons' mean energy, so the Huang–Rhys factor is a lower bound. This isn't the light of a transition within Mn's own d or f shells, which wasn't calculated. In our tests in GaN, this method's emission peaks were 0.15 to 0.9 eV too low.", "Where Mn has a partly filled d or f shell, its levels are less sure, since r²SCAN misplaces such a shell. The spin isn't settled, since with two unpaired electrons the charge of +1 lies only about 0.13 eV higher than with none. At a charge of −3 a state with two unpaired electrons lay lowest in PBEsol, but had some of its charge in a band. So the one that was kept, with four unpaired electrons, may be an excited state, and that charge more stable than it seems.", "The remaining notes are on the crystal's structure and ground state.", "The crystal lies 36 meV per atom above another structure of this formula, one from our own calculations in space group Pnma."]}, "run_times": {"this_property": ["Our DFT code, r²SCAN single point (10 atoms, 60 k-points): 7 s on 4 vCPUs (AMD EPYC).", "Our DFT code, HSE06 single point with band energies (10 atoms, 60 k-points, bands at 1 k-point): 62 s on 16 vCPUs (AMD EPYC).", "Our DFT code, r²SCAN single point with band energies (10 atoms, 120 k-points, bands at 4 k-points): 9 s on 4 vCPUs (AMD EPYC).", "Our DFT code, r²SCAN DFPT Γ-point phonons, permittivity and Born charges with their ground state (10 atoms, 96 k-points, further k-points of its own for the field's response): 36 s on 16 vCPUs (AMD EPYC).", "pydefect, finite-size charge corrections, 33 runs: 2 to 5 s each on 4 vCPUs, summing to 90 s.", "Our DFT code, r²SCAN single point, 6 runs (80 atoms, 1 k-point): from 28 s to 93 s (spin-polarised, charged cell) on 4 vCPUs (Intel Xeon), summing to 6.7 min.", "Its runs, timed or not, include those on the perfect crystal, and any on an element, but not those behind its hull of competing phases."]}}